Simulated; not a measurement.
{"formula": "CuCrO2", "space_group": "R-3m", "property": "the optical frequencies, with the atoms that move in each", "method": {"name": "lattice dynamics at Γ, starting from the crystal as relaxed in PBE0", "program": "our DFT code", "run_in": "PBE0", "as_run": ["Our DFT code calculated the vibrations at Γ by perturbation theory in PBE0, for the relaxed crystal, in its magnetic order and averaged over that order's domains. The force constants come from a coarser k-mesh than usual, on which soft polar vibrations come out too soft."], "in_general": "The harmonic frequencies at the zone centre of the primitive cell are calculated in the ground state's own method and magnetic order, for a metal or an insulator. They leave out the longitudinal shift, anharmonicity and the rest of the zone, so they can't show that a crystal is stable. Against 15 or more crystals' measurements, r²SCAN's and HSE06's highest frequency was typically 2 or 3% off, more if soft. Our DFT code gives the force constants, or VASP the forces on displaced atoms, from which our own scripts take them. The scripts impose the crystal's symmetry and the acoustic sum rule, and find the modes."}, "notes": ["Our DFT code calculated the vibrations at Γ by perturbation theory in PBE0, for the relaxed crystal, in its magnetic order and averaged over that order's domains. The force constants come from a coarser k-mesh than usual, on which soft polar vibrations come out too soft."], "structure": {"cell": {"a": 2.979, "c": 17.052}, "sites": [["Cu", "3a", 0, 0, 0], ["Cr", "3b", 0, 0, 0.5], ["O", "6c", 0, 0, 0.1082]], "relaxed_in": "PBE0", "starting_structure": "a measured one from the Crystallography Open Database"}, "values": {"lowest_optical_vibration_at_Γ_in_cm⁻¹": 142, "highest_vibration_at_Γ_without_the_longitudinal_shift_in_cm⁻¹": 717}, "notes_on_the_results": {"notes": ["Optical vibrations at Γ in cm⁻¹, each with the element that has the largest share of its kinetic energy: 142 (×2, 56% Cu), 380 (52% Cr), 460 (×2, 100% O), 500 (×2, 67% O), 694 (78% O), 717 (100% O). In a polar crystal these are the transverse frequencies.", "Each element's frequency in cm⁻¹, if one of its atoms moved in every primitive cell, all in step, with the other atoms held, as a root mean square over sites and directions: Cu 214, Cr 323 and O 525. That leaves out the forces between an atom and its own copies, the nearest 3.0 Å away, so an atom that moved alone could be far faster. The root mean square of all the frequencies at Γ, with the three acoustic ones as zero, is 419 cm⁻¹."]}, "run_times": {"this_calculation": ["Our DFT code, PBE0 DFPT Γ-point phonons with their ground state (16 atoms, 24 k-points, spin-polarised): 34 min on 16 vCPUs (AMD EPYC)."]}}